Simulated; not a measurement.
{"formula": "Rb2VO(P2O7)", "space_group": "P2_12_12_1", "property": "refractive index and optical absorption", "method": {"name": "r²SCAN+U by independent particles, moved to HSE06's gap, without excitons, local fields, phonons or spin–orbit coupling", "program": "dft", "known_error": "We have no test on magnets, and in our tests on 54 other crystals with direct gaps over 1.2 eV, it missed the refractive index measured below the gap by 3% on average."}, "notes": ["In a magnet one shift for all transitions is crude, and those within an ion's own shell, which colour many such crystals, are missing.", "The onsets share the error of HSE06's gap. In our tests on seven magnetic oxides of Ti or V, HSE06's gap was 0.9 to 2.2 eV wider than the measured one.", "The remaining notes are on the crystal's structure and ground state.", "r²SCAN+U can choose the wrong magnetic order, or give one to a crystal that really has none.", "A U can give moments to a compound with one d electron that really has none, as it does the metal SrVO₃, and VO₂, whose ions really pair."], "caution": "Some of these results are doubtful; see the notes after them.", "structure": {"cell": {"a": 7.078, "b": 9.113, "c": 12.975}, "sites": [["Rb", "4a", 0.2269, 0.1702, 0.4079], ["Rb", "4a", 0.2285, 0.6085, 0.5912], ["V", "4a", 0.2471, 0.2414, 0.8081], ["P", "4a", 0.0056, 0.0282, 0.6521], ["P", "4a", 0.088, 0.0118, 0.1627], ["O", "4a", 0.0104, 0.6591, 0.3197], ["O", "4a", 0.0289, 0.9248, 0.0712], ["O", "4a", 0.055, 0.5609, 0.9553], ["O", "4a", 0.0542, 0.1694, 0.7123], ["O", "4a", 0.0908, 0.9254, 0.2647], ["O", "4a", 0.1335, 0.4379, 0.7834], ["O", "4a", 0.1765, 0.195, 0.9204], ["O", "4a", 0.1954, 0.9299, 0.6494]], "relaxed_in": "r²SCAN+U (U = 1 eV on V)", "starting_structure": "a measured one from the Crystallography Open Database"}, "values": {"refractive_index_at_long_wavelengths": 1.6, "electronic_permittivity": 2.56, "refractive_index_at_589_nm": 1.61, "refractive_index_at_589_nm_by_polarisation": {"along a": 1.58, "along b": 1.6, "along c": 1.66}, "birefringence_at_long_wavelengths": 0.071, "birefringence_at_589_nm": 0.076, "abbe_number": 56, "onset_of_direct_absorption_at_1_per_μm_eV": 5.82, "onset_above_band_gap_eV": 1.45, "onset_of_direct_absorption_at_10_per_μm_eV": 5.91, "direct_absorption_at_589_nm_per_μm": 0, "efficiency_of_an_ideal_solar_cell_0.5_μm_thick_by_direct_absorption_percent": 0.0}, "ground_state": {"method": "r²SCAN+U", "program": "dft", "energy_above_hull_meV_per_atom": 0, "magnetic_order": "ferromagnetic", "kind_of_order_is_decided_in_this_method": false}, "notes_on_the_results": {"notes": ["Every transition is moved up by 1.72 eV, which makes the least direct gap 4.40 eV, as in HSE06. The band gap in HSE06 is 4.37 eV, and without phonons nothing is absorbed between the two.", "The transition across r²SCAN+U's least direct gap, at Γ, is forbidden or nearly so: its Kane energy 2|p|²/m is under 0.01 eV. The first transition at that point whose mean Kane energy is 1 eV or more lies 2.71 eV higher.", "Direct absorption that is under 1 per μm, but can still matter in a thick piece, begins at the least direct gap of 4.40 eV.", "Some polarisation reaches 1 per μm at 4.58 eV, but from 4.67 to 5.81 eV none does, and only at 5.83 eV do they all. By axis, it is first reached at 4.62 eV along a, 4.58 eV along b and 5.81 eV along c. In between, the strongest absorption falls back to 0.00 per μm, at 4.89 eV.", "Up to 11 eV, the mean ε₂, smoothed by 0.1 eV, has peaks of 0.37 at 6.0 eV, 1.6 at 7.7 eV, 2.0 at 8.4 eV and 1.8 at 9.2 eV.", "A weaker band lies below the main absorption, and the onset at 1 per μm may be either's.", "The remaining notes are on the crystal's structure and ground state.", "The magnetic order is undecided, since the lowest states are too close to rank with confidence."]}, "run_times": {"this_property": ["HSE06 single point with band energies (52 atoms, 12 k-points, bands at 6 k-points, spin-polarised): 91 s on 32 vCPUs (AMD EPYC).", "r²SCAN+U single point with independent-particle optics (52 atoms, 48 k-points, 24-point k-mesh for the optics, 370 bands, k·p interpolation between the k-points, spin-polarised): 3.2 min on 16 vCPUs (AMD EPYC).", "r²SCAN+U single point with independent-particle optics (52 atoms, 48 k-points, 1 k-point for the optics, 105 empty bands, spin-polarised): 3.5 min on 16 vCPUs (AMD EPYC).", "Together these used 2.6 vCPU-hours."]}}